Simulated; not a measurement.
{"formula": "Bi2CoPdO6", "space_group": "P2_1/c", "property": "band gap", "method": {"name": "HSE06, without phonons or spin–orbit coupling, but for the values that name the coupling", "program": "dft", "known_error": "In our tests on 44 magnetic insulators of 3d metals, HSE06 missed the measured gap, mostly an edge of absorption, by 0.7 eV on average, and was usually too wide."}, "notes": ["Whether the gap is direct is judged in the zone of the magnetic cell, which is twice as large as the crystal's primitive cell and folds its bands.", "That is with the moments along c, and is only an estimate, since a magnet's band edges may be other states in the two methods.", "The remaining notes are on the crystal's structure and ground state.", "r²SCAN+U can choose the wrong magnetic order, or give one to a crystal that really has none."], "values": {"band_gap_eV": 1.85, "gap_type": "direct", "least_direct_gap_eV": 1.85, "band_gap_with_spin_orbit_eV": 1.79, "sizes_of_the_largest_moments_within_atomic_spheres_μB": {"Co": 2.58}}, "structure": {"cell": {"a": 5.441, "b": 5.799, "c": 9.459, "beta": 124.33}, "sites": [["Bi", "4e", 0.2459, 0.0618, 0.7363], ["Co", "2a", 0, 0, 0], ["Pd", "2d", 0.5, 0, 0.5], ["O", "4e", 0.1525, 0.0376, 0.2542], ["O", "4e", 0.2121, 0.6798, 0.0301], ["O", "4e", 0.3612, 0.2137, 0.0606]], "relaxed_in": "r²SCAN+U (U = 2.3 eV on Co)", "starting_structure": "a calculated one from the Open Quantum Materials Database"}, "ground_state": {"method": "r²SCAN+U", "program": "dft", "energy_above_hull_meV_per_atom": 53, "band_gap_eV": 1.04, "band_gap_with_spin_orbit_eV": 0.98, "magnetic_order": "antiferromagnetic"}, "notes_on_the_results": {"notes": ["The gap with spin–orbit coupling is HSE06's, less the 0.06 eV that the coupling takes from the gap in r²SCAN+U on this structure."]}, "run_times": {"this_property": ["HSE06 single point with band energies (40 atoms, 18 k-points, bands at 8 k-points, spin-polarised): 2.5 min on 32 vCPUs (AMD EPYC)."]}}